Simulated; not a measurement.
{"formula": "La7Co2Ag2", "space_group": "Imm2", "property": "electric field gradients and quadrupole couplings", "method": {"name": "r²SCAN", "program": "dft", "known_error": "In our tests on 74 crystals, 83 quadrupole couplings of various elements lay typically 10% from the measured ones, and within 25% four times in five, though small ones can be far off."}, "notes": ["The gradients are for atoms at rest. Vzz is the tensor's principal value of largest size. A coupling is the size of eQVzz/h, for the isotope's tabulated quadrupole moment Q (Stone, IAEA, INDC(NDS)-0833, 2021). A site's number counts its element's sites in the structure's order.", "The remaining notes are on the crystal's structure and ground state.", "r²SCAN puts the magnetic metals Cr, Fe and Co too low in energy beside many of their compounds, so one that has been made can seem unstable, most of all where that element is among its competing phases."], "caution": "Some of these results are doubtful; see the notes after them.", "structure": {"cell": {"a": 3.848, "b": 15.992, "c": 10.276}, "sites": [["La", "2a", 0, 0, 0], ["La", "4d", 0, 0.1292, 0.4153], ["La", "4d", 0, 0.3166, 0.604], ["La", "4d", 0, 0.3512, 0.2743], ["Co", "4d", 0, 0.2389, 0.9215], ["Ag", "2a", 0, 0, 0.6673], ["Ag", "2b", 0, 0.5, 0.7565]], "relaxed_in": "r²SCAN", "starting_structure": "a calculated one from the Alexandria database"}, "values": {"sites": {"La1": {"Vzz_1e21_V_per_m2": 9.01, "asymmetry": 0.6, "isotope": "139La", "quadrupole_coupling_size_MHz": 44.9, "highest_NQR_line_MHz": 9.26}, "La2": {"Vzz_1e21_V_per_m2": 2.43, "asymmetry": 0.87, "isotope": "139La", "quadrupole_coupling_size_MHz": 12.1, "highest_NQR_line_MHz": 2.39}, "La3": {"Vzz_1e21_V_per_m2": 2.97, "asymmetry": 0.94, "isotope": "139La", "quadrupole_coupling_size_MHz": 14.8, "highest_NQR_line_MHz": 2.87}, "La4": {"Vzz_1e21_V_per_m2": 7.64, "asymmetry": 0.12, "isotope": "139La", "quadrupole_coupling_size_MHz": 38.1, "highest_NQR_line_MHz": 8.15}, "Co": {"Vzz_1e21_V_per_m2": 4.23, "asymmetry": 0.56, "Vzz_axis": "along a", "isotope": "59Co", "quadrupole_coupling_size_MHz": 42.9, "highest_NQR_line_MHz": 8.9}, "Ag1": {"Vzz_1e21_V_per_m2": 0.97, "asymmetry": 0.5}, "Ag2": {"Vzz_1e21_V_per_m2": 0.62, "asymmetry": 0.55}}}, "ground_state": {"method": "r²SCAN", "program": "dft", "energy_above_hull_meV_per_atom": 89, "magnetic_order": "none"}, "notes_on_the_results": {"notes": ["By Löwdin's projections, Co's d orbitals hold 7.97 electrons, and dxy + dx²−y² − (dxz + dyz)/2 − dz² is 0.00, with z along the axis of Vzz. These counts move charge from anions to cations, so they compare only between sites with like neighbours, and to about 0.03 electron. A positive imbalance makes Vzz more positive, but uneven p orbitals, which aren't counted, often outweigh it.", "At La1, La2, La3, La4, Ag1 and Ag2, a coarser mesh of k-points may change the gradient by up to a quarter, or by 0.04 × 10²¹ V/m² where it is small.", "Where the asymmetry is near 1, Vzz's sign and axis say little."]}, "run_times": {"this_property": ["r²SCAN single point with electric field gradients, 2 runs (11 atoms): 26 s (320 k-points) and 40 s (640 k-points) on 16 vCPUs (AMD EPYC).", "r²SCAN single point (11 atoms, 320 k-points): 36 s on 16 vCPUs (AMD EPYC).", "Together these used 27 vCPU-minutes."]}}